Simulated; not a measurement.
{"formula": "Li2CoSiO4", "space_group": "Pna2_1", "property": "surface energy and band edges", "of": {"face": "(0 0 1)", "terminations": ["3 O, with Li2CoSi at 0.51 Å beneath it as cut", "O, with Li2CoSi at 1.66 Å beneath it as cut"]}, "method": {"name": "r²SCAN+U (U = 2.3 eV on Co) on a slab", "program": "dft"}, "notes": ["The cut breaks 12.0 Li–O (1.92 to 1.98 Å) and 6.0 Co–O (1.97 to 2.00 Å) bonds per nm², for the two new faces together.", "The slab's two sides differ, so its energy and stress are their means, and any pair of numbers is in the order of the terminations.", "With a U, the d or f electrons at a face may have several states, and no other was sought.", "The slab is bare and stoichiometric. A learned potential (PET-OMat) chose its cut.", "The remaining notes are on the crystal's structure and ground state.", "In our tests on oxides, the gap in r²SCAN with a U missed measured ones by 0.5 eV on average, and was about as often too wide as too narrow.", "r²SCAN+U can choose the wrong magnetic order, or give one to a crystal that really has none."], "caution": "Some of these results are doubtful; see the notes after them.", "values": {"mean_surface_energy_J_per_m2": null, "ionisation_energy_eV": null, "electron_affinity_eV": null}, "structure": {"cell": {"a": 10.677, "b": 6.233, "c": 4.934}, "sites": [["Li", "4a", 0.0784, 0.243, 0], ["Li", "4a", 0.1621, 1.0006, 0.4997], ["Co", "4a", 0.1648, 0.4937, 0.4971], ["Si", "4a", 0.0861, 0.7502, 0.9927], ["O", "4a", 0.0588, 0.2469, 0.601], ["O", "4a", 0.0889, 0.7503, 0.6612], ["O", "4a", 0.1584, 0.5318, 0.0952], ["O", "4a", 0.1576, 0.9656, 0.1036]], "relaxed_in": "r²SCAN+U (U = 2.3 eV on Co)", "starting_structure": "a calculated one from the Materials Project", "slab": {"atoms": 192, "thickness_A": 29.6, "surface_cell": {"a": 6.23, "b": 10.68, "gamma": 90.0}}}, "ground_state": {"method": "r²SCAN+U", "program": "dft", "energy_above_hull_meV_per_atom": 0, "magnetic_order": "antiferromagnetic"}, "notes_on_the_results": {"notes": ["As cut, the slab has an electric field inside, from a polar cut or from charge that passes between its sides, and it wasn't relaxed. Another termination of this face needn't have one. Such a field tilts a slab's levels, and makes its energy depend on its thickness. So its figures are unreliable, and none is given as a value."], "on_the_method": {"known_error": "None applies, since it gives no value."}}, "run_times": {"this_property": ["The learned potential PET-OMat, first guess at the structure, which DFT may not use (64 atoms): 11 s on 4 vCPUs (Intel Xeon).", "The learned potential PET-OMat, screening and relaxations of candidate slabs, 7 runs: from 10 s (at most 96 atoms) to 12 min (at most 200 atoms, 10 faces) on 16 vCPUs, summing to 25 min.", "r²SCAN+U relaxation in a fixed cell, 8 runs (spin-polarised): from 1.9 min (64 atoms, 30 k-points, 5 steps) to 20 min (320 atoms, 2 k-points, cell with vacuum, 6 steps) on 16 vCPUs (Intel Xeon), summing to 66 min.", "r²SCAN+U single point, 14 runs (spin-polarised): from 21 s (64 atoms, 4 k-points, cell with vacuum) to 18 min (192 atoms, 8 k-points, cell with vacuum) on 16 vCPUs (Intel Xeon), summing to 65 min.", "r²SCAN+U single point (192 atoms, 54 k-points, spin-polarised, cell with vacuum): 68 min on 32 vCPUs (Intel Xeon).", "r²SCAN+U single point with band energies (320 atoms, 6 k-points, bands at 14 k-points, spin-polarised, cell with vacuum): 35 min on 32 vCPUs (Intel Xeon).", "r²SCAN+U single point with band energies, 3 runs (spin-polarised): from 26 s (64 atoms, 18 k-points, bands at 1 k-point) to 11 min (128 atoms, 12 k-points, bands at 17 k-points, cell with vacuum) on 16 vCPUs (Intel Xeon), summing to 12 min.", "HSE06 single point with band energies (64 atoms, 12 k-points, bands at 3 k-points, spin-polarised): 81 s on 32 vCPUs (AMD EPYC).", "HSE06 single point, with its SCF unconverged, 2 runs (192 atoms, 2 k-points, spin-polarised, cell with vacuum): 80 min to 2.1 h each on 32 vCPUs (Intel Xeon).", "HSE06 single point (64 atoms, 4 k-points, spin-polarised, cell with vacuum): 5.3 h on 16 vCPUs (Intel Xeon).", "Together these used 295 vCPU-hours.", "These runs were for 4 cuts of its faces together."]}}